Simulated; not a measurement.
{"property": "XPS core-level shifts at a defect", "host": "In₀.₅Ga₀.₅As, with In and Ga in alternate (001) planes (the real alloy is mostly random)", "formula": "InGaAs2", "space_group": "P-4m2", "defect": "Ag on a site of Ga", "symbol": "Ag_Ga(-2)", "charge": -2, "series": ["Core-level shifts of the host's atoms around a guest on a site of Ga in In₀.₅Ga₀.₅As, with In and Ga in alternate (001) planes (the real alloy is mostly random)"], "method": "Every value is calculated by DFT, and not measured, in the plane-wave PAW program VASP 6.6.1. The cell has 216 sites, on a lattice from r²SCAN in our DFT code, with one mean-value k-point, a cutoff of 410 eV, a finer grid for the density than usual and the PAW files Ag, As_GW, Ga_GW and In. The Ga that gets a hole has Ga_d_GW instead, whose d shell is in the valence, both with the hole and without, but not in the relaxation or the table of atoms. The In that gets a hole has In_d instead, whose d shell is in the valence, both with the hole and without, but not in the relaxation or the table of atoms. The start is the lowest state of this charge in an earlier search of many sites, shapes and spins, in r²SCAN and HSE06. Its relaxation is in the meta-GGA r²SCAN, as a closed shell. That state's bonds, charges and core levels are used to choose at most three atoms, within 5.5 Å of the defect. On that structure, r²SCAN, the screened hybrid HSE06 and the GGA PBEsol give each one's binding energy as the difference of two total energies (ΔSCF), without and with a whole core hole. Its electron leaves the cell, the valence electrons relax, and the atoms and the other core electrons are held. The hole has no spin, and there is no spin–orbit coupling. Such an energy holds a constant of the PAW file, so only its shift is given, from a reference in the same supercell. Our own code aligns each cell with the perfect one by its far atoms' core levels, and takes out the potential of a charged defect's images, as Kumagai and Oba's point charges (Phys. Rev. B 89, 195205) in the crystal's calculated static permittivity. Bader charges are from critic2, with the smooth valence density summed in the whole density's basins, so they can differ from all-electron ones. The warm-ups start from neutral atoms' density, which in a charged cell draws a harmless warning from VASP's mixer (BRMIX).", "definitions": "A positive shift is to a higher binding energy. It's that between two peaks of one sample, with one Fermi level, in the limit of few defects. A defect that moves the Fermi level also moves all the peaks together, which isn't counted. A charged defect's own potential is counted, with no screening by free carriers or by a nearby defect of the other sign. The initial-state part is from the Kohn–Sham core level in the ground state, and the screening part is the rest, which is negative where the electrons screen the hole better than at the reference. The final state is the one that an SCF with a closed shell reached, and there are no satellites, widths or intensities. Few atoms lie beside a dilute defect, so a shift doesn't show that its peak could be seen. A small v is a vacancy.", "lab_check": "This method missed its lab check, whose mark was a mean miss of 25%. On 36 shifts of a host's atom with one or two known bonds changed, r²SCAN's mean miss was 0.63 eV, or 56% of the measured shifts' mean size (59% in HSE06 and 52% in PBEsol). Of the 34 that were measured at 0.3 eV or more, it gave 33 the right sign and 1 almost no shift, but it gave the smaller shift of Si–H in silicon the wrong sign. All are lines of O, C, Si, Ge or As, so no metal's line was checked, and none was measured at a lone defect in a bulk crystal. They are of the same bond at a surface, at an interface or in a film, where its strain, screening and charge differ. Our shift was too large in 13 of the 14 where our defect was charged (mostly O–H), and too small in 15 of the 22 where it was neutral. On 6 shifts between two forms of a guest, mostly in heavily doped or implanted samples, r²SCAN's mean miss was 2.55 eV (89%), with every sign right. Most of that miss is from two shifts in SiO₂ between forms of opposite charge, which it made about 2.5 times too large.", "known_error": "In our tests in r²SCAN, a cell about twice as large moved 35 shifts at 16 charged defects by a mean 0.02 eV (1.5% of their mean size) and at most 0.08, and 12 shifts at 6 neutral ones by a mean 0.04 eV (6%) and at most 0.15, at a deep defect in silicon. A cutoff of 600 eV with harder PAW files for the light elements moved 20 shifts by a mean 0.01 eV (0.7%). Like atoms' core levels in the perfect cells differ by up to 0.04 eV, and mostly by under 0.01, so a shift of under 0.1 eV means little. Searching 47 defects again, with three times the random moves, found a state that was over 0.1 eV lower at 5 of their 154 stable charges (3%), all in oxides.", "notes": ["Ag's own line isn't given, as this defect is the reference for Ag's other forms in this crystal.", "With one k-point, atoms that should be alike beside a deep defect in silicon can differ in their places and shifts, and the most shifted of them is the one given. This host's narrow gap probably gives it the same error.", "This PAW file for As freezes the shallow 3d shell that holds the hole, which can put its shifts off, above all beside O or F. "], "lines": [{"line": "As 3d", "atom": "As3", "which": "the As whose bonds the defect changes most, or one of several such, which is on or near a site of its own, 2.5 Å from the nearest part of the defect", "neighbours_in_r²SCAN": "1 Ga at 2.41 Å, 1 Ag at 2.55 Å and 2 In at 2.58 Å", "Bader_charge_in_r²SCAN_e": -0.61, "against": "the line of As in the perfect crystal", "shift_eV": {"r²SCAN": -0.89, "HSE06": -0.92, "PBEsol": -0.8}, "agreement_between_methods": "The three methods agree on the sign. They span 0.12 eV, or 14% of their mean size.", "parts_in_r²SCAN_eV": {"initial_state": -0.89, "screening": 0.0}, "alignment_and_images_included_in_r²SCAN_eV": -0.3, "reference_sites_in_r²SCAN": [{"neighbours": "2 Ga at 2.48 Å and 2 In at 2.63 Å", "Bader_charge_e": -0.69}]}, {"line": "Ga 2p", "atom": "Ga15", "which": "of the Ga at and around the defect, the one with the largest initial-state shift, which is on or near a site of its own, 4.2 Å from the nearest part of the defect", "neighbours_in_r²SCAN": "4 As at 2.41 to 2.50 Å", "Bader_charge_in_r²SCAN_e": 0.67, "against": "the line of Ga in the perfect crystal", "shift_eV": {"r²SCAN": -0.55, "HSE06": -0.56, "PBEsol": -0.51}, "agreement_between_methods": "The three methods agree on the sign. They span 0.05 eV, or 9% of their mean size.", "parts_in_r²SCAN_eV": {"initial_state": -0.53, "screening": -0.02}, "alignment_and_images_included_in_r²SCAN_eV": -0.29, "reference_sites_in_r²SCAN": [{"neighbours": "4 As at 2.48 Å", "Bader_charge_e": 0.68}]}, {"line": "In 3d", "atom": "In6", "which": "of the In at and around the defect, the one with the largest initial-state shift, which is on or near a site of its own, 4.2 Å from the nearest part of the defect", "neighbours_in_r²SCAN": "4 As at 2.58 to 2.64 Å", "Bader_charge_in_r²SCAN_e": 0.7, "against": "the line of In in the perfect crystal", "shift_eV": {"r²SCAN": -0.51, "HSE06": -0.52, "PBEsol": -0.48}, "agreement_between_methods": "The three methods agree on the sign. They span 0.04 eV, or 8% of their mean size.", "parts_in_r²SCAN_eV": {"initial_state": -0.5, "screening": -0.01}, "alignment_and_images_included_in_r²SCAN_eV": -0.29, "reference_sites_in_r²SCAN": [{"neighbours": "4 As at 2.63 Å", "Bader_charge_e": 0.71}]}], "structure_in_r²SCAN": {"shape": "One Ag lies on a 4-fold site of Ga, with 4 As at 2.54 to 2.55 Å.", "largest_force_eV_per_Å": 0.03, "triplet_above_the_closed_shell_at_this_structure_and_k_point_eV": 0.98, "nearest_and_most_shifted_atoms": {"columns": "atom, x, y and z (Å from the defect's middle), Bader charge (e), and initial-state shift (eV; As 3d, Ga 2p and In 3d) from its own site in the perfect crystal, or for one of the defect's own atoms from its reference. The initial-state shifts of Ga and In are rough here, with the d shell frozen, which has moved them by up to 0.6 eV, or more than their size", "rows": ["Ag1 0.000 0.000 0.000 +0.08 –", "As2 -0.001 2.152 1.355 -0.61 -0.86", "As3 -0.002 -2.153 1.360 -0.61 -0.89", "As4 2.152 0.009 -1.365 -0.61 -0.88", "As5 -2.154 0.010 -1.363 -0.61 -0.88", "In6 2.036 -2.111 2.936 +0.70 -0.52", "In7 2.038 2.113 2.934 +0.69 -0.52", "In8 -2.040 2.114 2.934 +0.69 -0.51", "In9 -2.040 -2.111 2.937 +0.70 -0.52", "In10 -2.112 -2.028 -2.945 +0.69 -0.52", "In11 2.110 -2.030 -2.946 +0.69 -0.52", "In12 2.114 2.041 -2.951 +0.69 -0.52", "In13 -2.116 2.041 -2.951 +0.69 -0.52", "Ga14 -0.001 4.179 0.054 +0.67 -0.59", "Ga15 -0.001 -4.181 0.059 +0.67 -0.60", "Ga16 4.182 -0.001 -0.073 +0.67 -0.59", "Ga17 -4.186 -0.001 -0.073 +0.67 -0.59"]}, "primitive_cell_Å": ["4.1530 0.0000 0.0000", "0.0000 4.1530 0.0000", "0.0000 0.0000 5.9224"], "supercell_matrix": [[3, -3, 0], [3, 3, 0], [0, 0, 3]], "nearest_image_Å": 17.6}, "run_times": ["r²SCAN relaxation in VASP, with core levels and a triplet's single point (216 atoms): 1,811 s on 16 vCPUs (AMD EPYC).", "r²SCAN relaxation of the perfect cell in VASP, with core levels (216 atoms): 1,506 s on 16 vCPUs (AMD EPYC).", "r²SCAN single point in VASP, and its Bader charges in critic2, 2 runs (216 atoms): 931 to 1,092 s each on 16 vCPUs (AMD EPYC, Intel Xeon).", "r²SCAN single points without a core hole and with each, in VASP, from a semilocal warm-up, 6 runs (216 atoms): 770 to 2,804 s each on 16 vCPUs (AMD EPYC).", "HSE06 single point without a core hole, in VASP, from a semilocal warm-up, 6 runs (216 atoms): 1,829 to 3,449 s each on 16 vCPUs (AMD EPYC).", "HSE06 single point with a core hole, in VASP, from a semilocal warm-up, 6 runs (216 atoms): 2,270 to 4,147 s each on 16 vCPUs (AMD EPYC, Intel Xeon).", "PBEsol single points without a core hole and with each, in VASP, from a semilocal warm-up, 6 runs (216 atoms): 443 to 1,661 s each on 16 vCPUs (AMD EPYC).", "PBEsol single point without a core hole, in VASP, from a semilocal warm-up (216 atoms): 262 s on 16 vCPUs (AMD EPYC)."]}